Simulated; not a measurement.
{"formula": "ZrPd6Cu5", "space_group": "Cmmm", "property": "orbital make-up of the electronic states", "method": {"name": "r²SCAN, with Löwdin's projections of the states", "program": "our DFT code", "known_error": "In our tests on 61 crystals, our DFT code and VASP agreed within 0.05 eV on a centre and 1 point on a share nine times in ten, but another choice of orbitals often changes a share by 10 to 60% of itself, and typically moves a centre by 0.1 eV, or by 0.3 for an early metal's d and 0.7 for a metal's p."}, "notes": ["Our DFT code projects the states on free atoms' orbitals, made orthogonal by Löwdin's method, and our own script averages over energy, so counts and shares are approximate.", "A shell's centre is the mean energy of the middle 80% of its filled states, over all its element's atoms, and its marks are the means around their 10% and 90% points. Its count includes its share of the bonds, so a formally empty shell has one too.", "Energies are from the Fermi level, and states are counted down to −12 eV, or −17 for Zr 4d. A shell may have gaps between its marks, so its centre is a mean and needn't be a level. Weight in a distant band can pull a mark far out, and the centre too.", "Densities of states are of both spins, and are converged to about 5%, except beside narrow peaks and in dips. Those at the Fermi level are averaged over about 0.1 eV, so beside a steep edge they take in its tail."], "caution": "Some of these results are doubtful; see the notes after them.", "structure": {"cell": {"a": 4.024, "b": 12.008, "c": 6.951}, "sites": [["Zr", "2a", 0, 0, 0], ["Pd", "4l", 0, 0.5, 0.258], ["Pd", "8n", 0, 0.1687, 0.2575], ["Cu", "2d", 0, 0, 0.5], ["Cu", "4i", 0, 0.3273, 0], ["Cu", "4j", 0, 0.3361, 0.5]], "relaxed_in": "r²SCAN", "starting_structure": "a calculated one from the Alexandria database"}, "values": {"filled_shells": {"Zr 4d": {"electrons_per_atom": 2.8, "centre_eV": -3.44, "lower_mark_eV": -5.3, "upper_mark_eV": -0.9}, "Pd 4d": {"electrons_per_atom": 9.4, "centre_eV": -3.12, "lower_mark_eV": -4.9, "upper_mark_eV": -1.2}, "Cu 3d": {"electrons_per_atom": 9.8, "centre_eV": -2.38, "lower_mark_eV": -4.1, "upper_mark_eV": -1.2}}, "states_at_the_fermi_level_per_eV_per_atom": 0.34, "mean_states_per_eV_per_atom_in_ranges_from_the_fermi_level": {"−1.5 to 0 eV": 1.16, "−0.3 to 0 eV": 0.27, "0 to 0.3 eV": 0.29, "0 to 1.5 eV": 0.35}, "shares_at_the_fermi_level_percent": {"Pd 4d": 27, "Cu 3d": 17, "Zr 4d": 12, "the rest": 45}, "states_at_the_fermi_level_per_eV_per_atom_of_its_element": {"Zr 4d": 0.49, "Pd 4d": 0.18, "Cu 3d": 0.14}}, "ground_state": {"method": "r²SCAN", "program": "our DFT code", "energy_above_hull_meV_per_atom": 28, "magnetic_order": "none"}, "notes_on_the_results": {"notes": ["Within 1.5 eV of the Fermi level the density of states, per eV and atom and averaged over about 0.1 eV, is highest (2.52) at the lower end of that range. Within 1.5 eV of the Fermi level it is lowest (0.24) at −0.25 eV.", "The rest of the states lies in shells that aren't named, such as most elements' outer s, or in no orbital, as between the atoms. At the Fermi level it is so large that the named shells are a poor description. Most metals' empty p shells aren't projected on, so their neighbours' counts and shares take in part of that weight."]}, "run_times": {"this_property": ["Our DFT code, r²SCAN single point with density of states (12 atoms, 405 k-points, 2,890-point k-mesh for the density of states): 56 s on 16 vCPUs (AMD EPYC)."]}}